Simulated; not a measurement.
{"formula": "Rb3BiSb2O6", "space_group": "P-3m1", "property": "relaxed structure and formation energy", "method": {"name": "r²SCAN", "program": "dft", "known_error": "On oxides and halides in our tests, it missed measured formation enthalpies by 0.07 eV per atom and volumes by 1% on average. Its competing phases and elements may have used any of our builds. Put on one zero, their energies agreed within 0.13 meV per atom in nine of ten, but about one magnetic run in fifty ended in another state."}, "notes": ["A learned potential took the relaxation's first steps, and DFT finished it. No distortion of lower symmetry was looked for, except any that an order of spins or orbitals brings, so the crystal may be unstable against one.", "The values with spin–orbit coupling rest on a further run, with no atom moved. All the others leave it out. In our tests on four compounds of Pb, formation energies lay 0.12 eV per atom below measured enthalpies on average without the coupling, and 0.03 below with it.", "The hull is built from a list of measured and predicted phases of these elements, in the same method. Most of those were relaxed by a learned potential and then loosely by DFT, which in a few left the potential's cell as it was.", "Without spin–orbit coupling, which lowers free atoms of Tl, Pb, Bi and Po, the cohesive energy is too high.", "A label such as Rb1 counts that element's sites, in the structure's order.", "The formation energy is relative to bcc Rb, rhombohedral Bi, rhombohedral Sb and O₂ molecules.", "Our list of phases has no other structure of this formula, so none was compared.", "The gap in r²SCAN is typically 20 to 30% too narrow, by our tests.", "With spin–orbit coupling a gap in r²SCAN is usually too narrow, so it needn't be nearer the real one than the gap without."], "structure": {"cell": {"a": 6.208, "c": 7.503}, "sites": [["Rb", "1a", 0, 0, 0], ["Rb", "2d", "1/3", "2/3", 0.3478], ["Bi", "1b", 0, 0, 0.5], ["Sb", "2d", "1/3", "2/3", 0.8116], ["O", "6i", 0.1743, 0.8257, 0.6896]], "relaxed_in": "r²SCAN", "before_relaxation": {"source": "a guess, made by putting other elements into another crystal's structure, and relaxing or resizing it with learned potentials", "space_group": "P-3m1", "cell": {"a": 6.199, "c": 7.543}, "sites": [["Rb", "1a", 0, 0, 0], ["Rb", "2d", "1/3", "2/3", 0.3482], ["Bi", "1b", 0, 0, 0.5], ["Sb", "2d", "1/3", "2/3", 0.8107], ["O", "6i", 0.1742, 0.8258, 0.6877]]}}, "values": {"formation_energy_eV_per_atom": -1.586, "energy_above_hull_meV_per_atom": 0, "cohesive_energy_eV_per_atom": 3.81, "band_gap_eV": 1.93, "gap_is_direct": true, "least_direct_gap_eV": 1.93, "density_g_per_cm3": 5.34, "volume_Å3_per_atom": 20.87, "magnetic_order": "none", "formation_energy_with_spin_orbit_eV_per_atom": -1.537, "band_gap_with_spin_orbit_eV": 1.31, "least_direct_gap_with_spin_orbit_eV": 1.31, "dimensions_of_bonding": 3, "is_polar": false, "nearest_neighbours_Å": {"Sb–O": 1.94, "Bi–O": 2.35, "Rb–O": 2.99}, "neighbours": {"Rb1": "6 O at 2.99 Å", "Rb2": "9 O (3 at 3.08 and 6 at 3.12 Å)", "Bi": "6 O at 2.35 Å [BiO₆ octahedron]", "Sb": "3 O at 1.94 Å [SbO₃ trigonal pyramid]", "O": "1 Sb at 1.94 Å, 1 Bi at 2.35 Å (Sb–O–Bi 171°) and 4 Rb (1 at 2.99, 1 at 3.08 and 2 at 3.12 Å)"}, "shortest_distances_of_other_pairs_Å": {"Rb–Sb": 3.48, "Rb–Bi": 3.75}, "lowest_mixture_of_other_formulas": [{"formula": "RbSbO2", "space_group": "C2/c", "share_of_atoms": 0.5, "formation_energy_eV_per_atom": -1.634, "structure_is_from": "the Materials Project"}, {"formula": "Rb2Bi4O7", "space_group": "C2/c", "share_of_atoms": 0.271, "formation_energy_eV_per_atom": -1.419, "structure_is_from": "the Materials Project"}, {"formula": "Rb4Sb2O5", "space_group": "Pnma", "share_of_atoms": 0.229, "formation_energy_eV_per_atom": -1.651, "structure_is_from": "the Materials Project"}], "energy_above_that_mixture_meV_per_atom": -7}, "notes_on_the_results": {"notes": ["Through its 6 O, Bi shares corners with 6 Sb. Through its 3 O, Sb shares corners with 3 Bi. That count leaves out Rb.", "The relaxed crystal is itself among the listed phases, one built by analogy with a form of Rb₃LaSb₂O₆.", "No moments survive from a start with parallel spins.", "The band gap is direct, at A."]}, "run_times": {"relaxation_and_ground_state": ["The learned potential PET-MAD, first guess at the structure, which DFT may not use (12 atoms): 10 s on 4 vCPUs (Intel Xeon).", "r²SCAN single point, 3 runs (12 atoms): from 10 s (36 k-points, spin-polarised) to 13 s (144 k-points) on 4 vCPUs (Intel Xeon), summing to 34 s.", "r²SCAN relaxation (12 atoms, 36 k-points, 6 steps): 26 s on 4 vCPUs (Intel Xeon).", "r²SCAN single point with band energies, 2 runs (12 atoms, 36 k-points): 7 s (bands at 3 k-points) and 12 s (bands at 38 k-points) on 4 vCPUs (Intel Xeon).", "r²SCAN+SOC single point with band energies, 2 runs (12 atoms, 36 k-points): 5 s (bands at 7 k-points) and 7 s (with a search for the band edges over many further k-points) on 16 vCPUs (AMD EPYC).", "Together these used 9.1 vCPU-minutes."]}}